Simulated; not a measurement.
{"formula": "V6Mo5Pt", "space_group": "Immm", "property": "electric field gradients and quadrupole couplings", "method": {"name": "r²SCAN", "program": "dft", "known_error": "These runs use's own PAW data, which differ from the ground state's."}, "notes": ["The gradients are for atoms at rest. Vzz is the tensor's principal value of largest size. A coupling is the size of eQVzz/h, for the isotope's tabulated quadrupole moment Q (Stone, IAEA, INDC(NDS)-0833, 2021). A site's number counts its element's sites in the structure's order.", "Spin–orbit coupling is left out, which can move the gradients at and beside Pt. In our tests it moved some heavy elements' by next to nothing, and Bi's in Bi₂Se₃ by over half.", "We haven't compared a gradient at Pt with measurement, so the known error doesn't cover it."], "caution": "Some of these results are doubtful; see the notes after them.", "values": {"sites": {"V1": {"Vzz_1e21_V_per_m2": 0.92, "asymmetry": 0.47, "isotope": "51V", "quadrupole_coupling_size_MHz": 1.16, "highest_NQR_line_MHz": 0.243}, "V2": {"Vzz_1e21_V_per_m2": 0.79, "asymmetry": 0.73, "isotope": "51V", "quadrupole_coupling_size_MHz": 0.996, "highest_NQR_line_MHz": 0.201}, "Mo1": {"Vzz_1e21_V_per_m2": 11.1, "asymmetry": 0.11, "isotope": "95Mo", "quadrupole_coupling_size_MHz": 5.88, "highest_NQR_line_MHz": 1.76}, "Mo2": {"Vzz_1e21_V_per_m2": null}, "Mo3": {"Vzz_1e21_V_per_m2": -5.5, "asymmetry": 0.07, "isotope": "95Mo", "quadrupole_coupling_size_MHz": 2.93, "highest_NQR_line_MHz": 0.877}, "Pt": {"Vzz_1e21_V_per_m2": 3.86, "asymmetry": 0.28, "Vzz_axis": "along b"}}}, "structure": {"cell": {"a": 4.317, "b": 6.096, "c": 12.977}, "sites": [["V", "4g", 0, 0.2405, 0], ["V", "8l", 0, 0.2541, 0.3307], ["Mo", "2b", 0, 0.5, 0.5], ["Mo", "4i", 0, 0, 0.1676], ["Mo", "4j", 0.5, 0, 0.3373], ["Pt", "2c", 0.5, 0.5, 0]], "relaxed_in": "r²SCAN", "starting_structure": "a calculated one from the Alexandria database"}, "ground_state": {"method": "r²SCAN", "program": "dft", "energy_above_hull_meV_per_atom": 4, "magnetic_order": "none"}, "notes_on_the_results": {"notes": ["In 10²¹ V/m², Vzz comes out as +0.12 (asymmetry 0.04) at Mo2. That isn't given as a value, since it changes much with the k-points.", "At Pt, a coarser mesh of k-points changes the gradient by 12%.", "By Löwdin's projections in the DFT code, Pt's d orbitals hold 8.78 electrons, and dxy + dx²−y² − (dxz + dyz)/2 − dz² is +0.02, with z along the axis of Vzz. These counts move charge from anions to cations, so they compare only between sites with like neighbours, and to about 0.03 electron. A positive imbalance makes Vzz more positive, but uneven p orbitals, which aren't counted, often outweigh it.", "The gradient at Pt is what is left of large parts that cancel.", "At V1, V2, Mo1 and Mo3, a coarser mesh of k-points may change the gradient by up to a quarter, or by 0.04 × 10²¹ V/m² where it is small."]}, "run_times": {"this_property": ["r²SCAN single point with electric field gradients (12 atoms, 1,125 k-points): 55 s on 4 vCPUs (Intel Xeon).", "r²SCAN single point with electric field gradients on a coarser k-mesh as a check (12 atoms, 540 k-points): 78 s on 4 vCPUs (Intel Xeon).", "r²SCAN single point (12 atoms, 540 k-points): 15 s on 16 vCPUs (AMD EPYC).", "Together these used 13 vCPU-minutes."]}}